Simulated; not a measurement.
{"formula": "CmHCl2", "space_group": "R3m", "property": "electric field gradients and quadrupole couplings", "method": {"name": "r²SCAN+rVV10", "program": "dft", "known_error": "In our tests on 74 crystals, none a known magnet or with a U, 83 quadrupole couplings lay typically 10% from the measured ones, but small ones can be far off, and in four salts with nearly degenerate d orbitals Fe's Mössbauer splittings were mostly 1.6 to 3 times too large."}, "notes": ["The gradients are for atoms at rest. Vzz is the tensor's principal value of largest size. A coupling is the size of eQVzz/h, for the isotope's tabulated quadrupole moment Q (Stone, IAEA, INDC(NDS)-0833, 2021). A site's number counts its element's sites in the structure's order.", "Spin–orbit coupling is left out, which can move the gradients at and beside Cm. In our tests it moved some heavy elements' by next to nothing, and Bi's in Bi₂Se₃ by over half.", "The gradients are those of the magnetic state, whose order, uneven filling of the orbitals or slight distortion can give a site a gradient or an asymmetry that the structure's symmetry forbids. Where it makes a site's atoms differ, the largest is given. An NQR line leaves out the hyperfine field of that order, which would split it.", "Our tests had no ²H.", "The remaining notes are on the crystal's structure and ground state.", "Nearly all the compounds of Cm from which the hull is built are copies of like elements' compounds, so a missing competing phase is likelier than usual.", "The gap of a halide in r²SCAN+rVV10 is typically 25 to 35% too narrow, by our tests.", "With spin–orbit coupling a gap in r²SCAN+rVV10 is usually too narrow, so it needn't be nearer the real one than the gap without.", "r²SCAN+rVV10 can choose the wrong magnetic order, or give one to a crystal that really has none."], "structure": {"cell": {"a": 3.836, "c": 19.445}, "sites": [["Cm", "3a", 0, 0, 0], ["H", "3a", 0, 0, 0.3334], ["Cl", "3a", 0, 0, 0.5752], ["Cl", "3a", 0, 0, 0.7581]], "relaxed_in": "r²SCAN+rVV10", "starting_structure": "a guess, made by putting other elements into another crystal's structure, with its cell estimated from like compounds, by learned potentials and a fit to DFT's volumes"}, "values": {"sites": {"Cm": {"Vzz_1e21_V_per_m2": null}, "H": {"Vzz_1e21_V_per_m2": -0.53, "asymmetry": 0.01, "isotope": "2H", "quadrupole_coupling_size_MHz": 0.036, "highest_NQR_line_MHz": 0.027}, "Cl1": {"Vzz_1e21_V_per_m2": 0.196, "asymmetry": 0.2, "Vzz_axis": "along c", "isotope": "35Cl", "quadrupole_coupling_size_MHz": 0.387, "highest_NQR_line_MHz": 0.195}, "Cl2": {"Vzz_1e21_V_per_m2": 0.2, "asymmetry": 0.2, "Vzz_axis": "along c", "isotope": "35Cl", "quadrupole_coupling_size_MHz": 0.396, "highest_NQR_line_MHz": 0.199}}}, "ground_state": {"method": "r²SCAN+rVV10", "program": "dft", "energy_above_hull_meV_per_atom": 0, "magnetic_order": "antiferromagnetic"}, "notes_on_the_results": {"notes": ["In 10²¹ V/m², Vzz comes out as +28.6 (asymmetry 0.01) at Cm. That isn't given as a value, since the f shell may be partly filled, and this calculation can't be relied on for which of its orbitals are filled.", "By Löwdin's projections, Cl1's p orbital along the axis of Vzz holds 1.79 electrons, and the two across it 1.78 each on average; Cl2's p orbital along the axis of Vzz holds 1.79 electrons, and the two across it 1.78 each on average. These counts move charge from anions to cations, so they compare only between sites with like neighbours, and to about 0.03 electron. In our tests an imbalance of under 0.2 electron followed the gradient poorly."]}, "run_times": {"this_property": ["r²SCAN+rVV10 single point with electric field gradients (8 atoms, 256 k-points, spin-polarised): 29 s on 16 vCPUs (Intel Xeon).", "r²SCAN+rVV10 single point (8 atoms, 256 k-points, spin-polarised): 41 s on 16 vCPUs (Intel Xeon).", "Together these used 19 vCPU-minutes."]}}